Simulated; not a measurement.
{"formula": "Bi2WO6", "space_group": "Pca2_1", "property": "point defect", "of": {"defect": "interstitial W"}, "method": {"name": "HSE06 supercell at one k-point, with the atoms held where r²SCAN left them after a search in PBEsol, and corrected for its size", "program": "VASP 6.6.1, with our DFT code for the band gap and the permittivities, and pydefect 0.10.1 for the correction", "known_error": "This sort of defect wasn't checked systematically, but donors' levels deeper than 0.1 eV were 0.3 eV from measured ones on average, and anion vacancies' 0.5 eV."}, "notes": ["Charges from +6 to +2 were calculated, in a supercell of 144 atoms whose images lie 11.0 Å apart. There, at one mean-value k-point, away from Γ, VASP relaxed 15 defect structures with PBEsol, and then, with r²SCAN, the best at each charge that the defect held. A relaxation stops, often at its first step in the second functional, once it is predicted to gain under 4 meV more in the first or 8 meV in the second, and that gain is counted. One that runs out of steps may have up to 50 meV left. The size correction (after Kumagai and Oba) uses a static permittivity of 34 to 49 by axis.", "Each charge's spin was chosen at a k-point that splits degenerate levels, and in PBEsol unless another came close there, so a higher one may be the true one. Only its likeliest places were calculated, so a lower one may have been missed. Only the nearest neighbours are listed, so longer bonds may be left out.", "In such a compound of Bi and W, HSE06's gap may be too wide as well as too narrow, and the levels' depths err with it."], "caution": "Some of these results are doubtful; see the notes after them.", "values": {"host_band_gap_eV": 3.35, "stable_charges": null, "transition_levels": [{"charges": "+6/+4", "above_valence_band_eV": 2.42, "below_conduction_band_eV": 0.93}, {"charges": "+4/+2", "above_valence_band_eV": 2.82, "below_conduction_band_eV": 0.54}, {"charges": "+2/+1", "above_valence_band_eV": null, "below_conduction_band_eV": null}, {"charges": "+1/0", "above_valence_band_eV": null, "below_conduction_band_eV": null}]}, "structure": {"cell": {"a": 5.48, "b": 16.569, "c": 5.5}, "sites": [["Bi", "4a", 0.0228, 0.0768, 0], ["Bi", "4a", 0.0242, 0.5768, 0.4917], ["W", "4a", -0.0042, 0.7503, 0.0297], ["O", "4a", 0.0701, 0.1422, 0.6092], ["O", "4a", 0.0755, 0.643, 0.0977], ["O", "4a", 0.2149, 0.7694, 0.7952], ["O", "4a", 0.2283, 0.2688, 0.8498], ["O", "4a", 0.2356, 1.0003, 0.2863], ["O", "4a", 0.2352, 0.5005, 0.7766]], "relaxed_in": "r²SCAN", "starting_structure": "a measured one from the Crystallography Open Database"}, "ground_state": {"method": "r²SCAN", "program": "our DFT code", "energy_above_hull_meV_per_atom": 0, "magnetic_order": "none"}, "notes_on_the_results": {"notes": ["VASP then ran HSE06 on six of the defect's structures and on the perfect cell, with the atoms held. Those are the states that were stable in r²SCAN or might become so, with any other spin that lay lowest in PBEsol but that neither of the two could hold, and the hybrid hasn't tested any other charge. The valence-band top is the perfect cell's highest level, moved by r²SCAN's step from its k-point to the true top, and the gap of 3.4 eV is HSE06's by our DFT code. These values leave out spin–orbit coupling, which narrows the ground state's gap by 0.03 eV.", "As the Fermi level rises through the gap, the defect's charge seems to go from +6 to +4, then +2, then +1, then 0. (+6/+4) lies 2.42 eV above the valence-band top and 0.93 eV below the conduction-band bottom. It takes more than one electron at once (negative U), and there the charge +5 lies 0.25 eV higher. (+4/+2) lies 2.82 eV above the valence-band top and 0.54 eV below the conduction-band bottom. It takes more than one electron at once, but there the charge +3 lies 0.02 eV higher, so near that a negative U isn't shown. (+2/+1) isn't settled: at a charge of +1, its electron might trap itself in so polar a crystal, and no distortion that would trap it was calculated. (+1/0) isn't settled: at a charge of +1, its electron might trap itself in so polar a crystal, and no distortion that would trap it was calculated. It isn't known whether the defect can turn negative.", "Counting from the valence-band top, the study from r²SCAN's energies, in the same gap, has (+6/+4) at 2.46 eV; (+4/+3) at 3.04 eV; (+3/+2) not settled; (+2/+1) not settled; (+1/0) not settled. Not all of that study's levels are settled.", "At a charge of +4, it has 5 O at 1.79 to 2.18 Å, and one Bi atom has moved 1.0 Å away from it. At a charge of +2, it has 5 O at 1.80 to 2.17 Å, and one Bi atom has moved 1.0 Å away from it. At a charge of +6, it has 5 O at 1.77 to 1.92 Å, and one Bi atom has moved 1.2 Å away from it.", "At a charge of +2, HSE06 leaves a force of 0.7 eV/Å, net of any in the perfect cell, on an atom, so that state might gain up to some tenths of an eV by relaxing.", "Where W has a partly filled d or f shell, its levels are less sure, since its structures and spins come from semilocal functionals, and a hybrid too can misplace such a shell. At a charge of +6 the correction for the cell's size is 1.3 eV. It takes the charge as a point, and hasn't been tested here at so high a charge, so what rests on that state is less sure than usual.", "The remaining notes are on the crystal's structure and ground state.", "Without spin–orbit coupling, a wide gap in r²SCAN of an oxide of Bi is typically within about 10% of the measured edge of absorption."]}, "run_times": {"this_property": ["Our DFT code, r²SCAN single point (36 atoms, 18 k-points): 54 s on 4 vCPUs (Intel Xeon Platinum 8488C).", "Our DFT code, HSE06 single point with band energies (36 atoms, 18 k-points, bands at 1 k-point): 3.6 min on 16 vCPUs (AMD EPYC).", "Our DFT code, r²SCAN single point with band energies (36 atoms, 36 k-points, bands at 4 k-points): 41 s on 4 vCPUs (AMD EPYC).", "Our DFT code, r²SCAN DFPT Γ-point phonons, permittivity and Born charges with their ground state (36 atoms, 32 k-points, further k-points of its own for the field's response): 10 s on one H100 GPU.", "pydefect, finite-size charge corrections, 31 runs: 2 to 5 s each on 4 vCPUs, summing to 80 s.", "Its runs, timed or not, include those on the perfect crystal, and the semilocal search for the defect's structures."]}}